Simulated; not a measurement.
{"formula": "SrTa2O6", "space_group": "Pnma", "property": "thermal expansion", "method": {"name": "the quasi-harmonic approximation to first order (Grüneisen's relation), by finite displacements in r²SCAN", "program": "The DFT code for the forces and stresses, with our own scripts for the phonons and their sums", "known_error": "In our test of r²SCAN on 31 insulators without moments, mostly simple and all bonded in three dimensions, which left out unsettled results, the mean coefficient near 300 K was typically 9% from the measured one, and nine in ten were within 20%."}, "notes": ["Wavevectors q are in the reciprocal axes of the conventional cell.", "The values leave out spin–orbit coupling.", "The remaining notes are on the crystal's structure and ground state.", "In a wide-gap oxide of Ti, V, Nb, Ta, Mo or W, the gap in r²SCAN is typically 0 to 15% below the measured edge of absorption, by our tests."], "values": {"mean_linear_expansion_at_300_K_1e-6_per_K": null}, "structure": {"cell": {"a": 11.044, "b": 7.638, "c": 5.625}, "sites": [["Sr", "4c", 0.0394, 0.25, 0.0378], ["Ta", "8d", 0.1426, 0.5043, 0.5354], ["O", "4c", 0.1461, 0.25, 0.4695], ["O", "4c", 0.3702, 0.25, 0.1384], ["O", "8d", 0.0242, 0.5337, 0.2819], ["O", "8d", 0.2134, 0.0489, 0.859]], "relaxed_in": "r²SCAN", "starting_structure": "a measured one from the Crystallography Open Database"}, "ground_state": {"method": "r²SCAN", "program": "dft", "energy_above_hull_meV_per_atom": 0, "magnetic_order": "none"}, "notes_on_the_results": {"notes": ["The expansion isn't settled, since its modes vary too much over the zone: a set of wavevectors and a finer one give mean linear coefficients of 8.7 and 7.8 × 10⁻⁶/K, and differ by up to 6.4 along an axis. Also, its modes vary so much over the zone that these wavevectors don't stand for them, to judge by the learned potentials PET-OMAD and PET-MAD, on structures that the potentials relaxed and DFT didn't. The numbers that follow may be far off, and aren't counted as results. The phonons are frozen waves at 4 special wavevectors, in supercells of up to 72 atoms, with the crystal pulled and pushed by up to 0.8%. As a check, a set that samples the zone more coarsely (2 special wavevectors, in supercells of up to 72 atoms) gives a mean coefficient of 8.7 × 10⁻⁶/K and a mean Grüneisen parameter of 1.43, both at 300 K. Along an axis the two sets' coefficients differ by up to 6.4 × 10⁻⁶/K. Both sets were chosen from the lattice alone, since none of the learned potentials could guide the choice.", "At 300 K the mean linear coefficient is 7.8 × 10⁻⁶/K: 0.8 along a, 11.8 along b and 10.7 along c. The mean coefficient is 4.1 at 100 K, 6.6 at 200 K, 8.4 at 400 K, 8.8 at 500 K, 9.1 at 700 K, 9.3 at 1000 K and 9.4 at 1300 K, and averages 8.9 from 300 to 1000 K. The modes and the stiffness are kept as at 0 K, so above 300 K a real crystal's coefficient usually rises further than these do.", "At 300 K the coefficient is the mean Grüneisen parameter, 1.29, times the heat capacity, 2.41 J/(K cm³), over three times the bulk modulus, 133.1 GPa by Reuss's bound, all at the volume that zero-point motion gives at 0 K. The first two multiply to the thermal pressure coefficient, by which the pressure rises at fixed volume: 3.11 MPa/K. The full quasi-harmonic approximation, which lets the crystal soften as it swells, gives 8.3 × 10⁻⁶/K, and in insulators tends to overshoot. Here the full approximation takes each frequency as a straight line in the strain. In our test on seven cubic crystals, a fifth to a third of its rise over the first-order value came from that simplification.", "The lowest third of the modes, at 133 cm⁻¹ on average and with 52% of their kinetic energy on Ta, have a Grüneisen parameter of 1.80, and add 4.5 × 10⁻⁶/K to the mean coefficient. For the middle third (318 cm⁻¹, 87% on O) those are 0.87 and 1.9, and for the highest (607 cm⁻¹, 97% on O) 1.02 and 1.4. In the coarser set of wavevectors the parameters differ from these by up to 0.31, and the frequencies by up to 4%. Modes with a negative Grüneisen parameter cancel under 1% of what the rest adds. In the coarser set that share is 0%.", "If the cell were held, the thermal pressure would grow by 1.89 along a, 4.72 along b and 3.05 along c, in MPa/K. The compliances that turn that into strain, at the volume of 0 K, are S₁₁ = 5.69, S₂₂ = 3.09, S₃₃ = 6.37, S₁₂ = −0.30, S₁₃ = −2.79 and S₂₃ = −0.72 per TPa.", "Zero-point motion changes the static crystal's volume by +0.61%, and warming to 300 K by a further +0.44%, which makes 13.32 Å³ per atom. That takes the bulk modulus from the static crystal's 136.9 GPa to 130.5. The heat capacity at 300 K is 19.2 J/(K·mol of atoms) at constant volume, and 19.4 at constant pressure.", "The calculated modes' frequencies follow, in cm⁻¹ at the volume of 0 K, with each one's Grüneisen parameter under an even pressure in brackets. At q = (1/2, 0, 0), which stands for 25.0% of the zone: 2 × 35 (2.44), 2 × 45 (6.44), 2 × 46 (1.91), 2 × 79 (1.64), 2 × 92 (0.92), 2 × 95 (3.51), 2 × 112 (2.86), 2 × 112 (0.65), 2 × 114 (2.96), 2 × 134 (2.31), 2 × 139 (2.75), 2 × 159 (1.86), 2 × 165 (2.22), 2 × 172 (2.04), 2 × 179 (1.21), 2 × 191 (1.45), 2 × 195 (1.35), 2 × 205 (0.57), 2 × 214 (0.84), 2 × 227 (1.07), 2 × 232 (0.76), 2 × 257 (−0.23), 2 × 272 (0.95), 2 × 292 (0.56), 2 × 304 (0.57), 2 × 317 (0.82), 2 × 321 (1.48), 2 × 327 (1.19), 2 × 331 (0.79), 2 × 347 (0.41), 2 × 353 (1.73), 2 × 370 (0.36), 2 × 375 (1.39), 2 × 376 (1.67), 2 × 402 (1.44), 2 × 417 (0.79), 2 × 432 (1.05), 2 × 448 (0.95), 2 × 456 (0.99), 2 × 459 (0.98), 2 × 479 (0.93), 2 × 488 (0.83), 2 × 510 (1.49), 2 × 524 (1.28), 2 × 545 (1.22), 2 × 616 (1.19), 2 × 633 (1.03), 2 × 638 (1.14), 2 × 645 (1.01), 2 × 673 (0.87), 2 × 721 (0.77), 2 × 862 (0.70), 2 × 873 (0.58), 2 × 903 (0.61). At q = (1/2, 1/2, 0), which stands for 25.0% of the zone: 4 × 72 (1.06), 4 × 88 (2.15), 4 × 108 (1.66), 4 × 133 (1.36), 4 × 137 (2.04), 4 × 154 (0.75), 4 × 169 (1.40), 4 × 176 (2.07), 4 × 196 (1.54), 4 × 234 (0.19), 4 × 252 (0.50), 4 × 260 (0.36), 4 × 289 (1.10), 4 × 321 (1.76), 4 × 348 (0.59), 4 × 363 (1.58), 4 × 402 (0.80), 4 × 417 (0.87), 4 × 434 (1.00), 4 × 451 (1.05), 4 × 477 (0.89), 4 × 538 (1.24), 4 × 588 (1.31), 4 × 642 (1.03), 4 × 654 (0.95), 4 × 821 (0.72), 4 × 884 (0.60). At q = (1/2, 0, 1/2), which stands for 25.0% of the zone: 2 × 46 (6.41), 2 × 52 (4.06), 2 × 67 (1.18), 2 × 77 (0.91), 2 × 90 (0.30), 2 × 106 (3.32), 2 × 118 (1.92), 2 × 118 (1.20), 2 × 119 (1.78), 2 × 134 (0.48), 2 × 135 (1.54), 2 × 143 (2.32), 2 × 152 (2.89), 2 × 183 (2.82), 2 × 194 (1.24), 2 × 197 (1.09), 2 × 197 (1.63), 2 × 204 (1.01), 2 × 215 (0.45), 2 × 219 (1.46), 2 × 238 (0.60), 2 × 250 (−0.08), 2 × 250 (1.03), 2 × 276 (0.57), 2 × 302 (0.75), 2 × 304 (0.58), 2 × 313 (0.83), 2 × 330 (0.60), 2 × 333 (1.48), 2 × 346 (1.24), 2 × 355 (1.98), 2 × 362 (0.36), 2 × 362 (1.26), 2 × 386 (1.17), 2 × 401 (1.09), 2 × 412 (1.50), 2 × 427 (0.68), 2 × 448 (0.62), 2 × 467 (0.92), 2 × 470 (1.05), 2 × 482 (1.16), 2 × 498 (0.86), 2 × 514 (1.45), 2 × 531 (1.19), 2 × 542 (1.21), 2 × 590 (1.03), 2 × 613 (1.04), 2 × 629 (1.03), 2 × 630 (1.16), 2 × 634 (1.21), 2 × 812 (0.62), 2 × 819 (0.69), 2 × 880 (0.65), 2 × 888 (0.64). At q = (1/2, 1/2, 1/2), which stands for 25.0% of the zone: 4 × 77 (0.80), 4 × 92 (1.78), 4 × 106 (1.04), 4 × 127 (1.01), 4 × 132 (1.51), 4 × 159 (1.23), 4 × 170 (1.96), 4 × 179 (1.86), 4 × 196 (1.67), 4 × 231 (0.02), 4 × 251 (0.64), 4 × 265 (0.72), 4 × 286 (1.32), 4 × 320 (0.50), 4 × 349 (1.32), 4 × 367 (1.30), 4 × 391 (0.94), 4 × 415 (0.60), 4 × 425 (1.12), 4 × 457 (1.13), 4 × 488 (0.93), 4 × 552 (1.16), 4 × 602 (1.14), 4 × 616 (1.18), 4 × 629 (1.08), 4 × 848 (0.66), 4 × 857 (0.63).", "In DFT the crystal has no imaginary mode at the wavevectors that were calculated for these numbers, at the volume that it has at rest. It is stable throughout the zone in the learned potentials PET-OMAD, PET-MAD and PET-OMat, on structures that the potentials relaxed and DFT didn't. Left out are defects, melting and other changes of phase, and any anharmonicity beyond the modes' shift with strain.", "A separate calculation of its harmonic spectrum, by frozen waves, found no imaginary mode at its own wavevectors."]}, "run_times": {"this_property": ["The learned potential PET-OMAD, relaxation, and quasi-harmonic phonons in supercells (36-atom unit cell): 5.5 min on 16 vCPUs (AMD EPYC).", "The learned potential PET-MAD, relaxation, and quasi-harmonic phonons in supercells (36-atom unit cell): 7.0 min on 16 vCPUs (AMD EPYC).", "The learned potential PET-OMat, relaxation, and quasi-harmonic phonons in supercells (36-atom unit cell): 4.1 min on 16 vCPUs (Intel Xeon).", "r²SCAN single point, 46 runs (36 atoms, 48 k-points): 27 to 42 s each on 4 vCPUs (AMD EPYC), summing to 25 min.", "r²SCAN single point, 348 runs (72 atoms, 12 k-points): 22 to 43 s each on 16 vCPUs (AMD EPYC), summing to 2.7 h.", "Together these used 49 vCPU-hours."]}}